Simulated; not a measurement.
{"property": "hyperfine couplings of a paramagnetic defect, as ESR and ENDOR would see them", "host": "rutile GeO₂", "formula": "GeO2", "defect": "Ga on a site of Ge next to Si on a site of Ge", "symbol": "Ga_Ge–Si_Ge", "charge": 1, "spin_S": "1", "method": "Every coupling is calculated by DFT, and not measured, in the plane-wave PAW program VASP 6.6.1 (a patched build), with the tensors as in Szász, Hornos, Marsman and Gali (Phys. Rev. B 88, 075202). Each is under its method's name: the screened hybrid HSE06; DD-PBE0, an unscreened hybrid with a share of 1/ε∞ = 0.249 of exact exchange (with ε∞ from r²SCAN in our DFT code); the meta-GGA r²SCAN; or the GGA PBEsol. With less exact exchange a trapped carrier tends to spread further. The cell has 144 sites, on r²SCAN's lattice from our DFT code, with the Γ point alone, a cutoff of 405 eV and the PAW files Ga_d_GW, Ge_d_GW, O and Si_GW. The starting structure and the spin came from an earlier search over sites, shapes and spins, in r²SCAN and HSE06 in our DFT code. HSE06 relaxed it at that spin, aiming at forces under 0.05 eV/Å. Each method was then made self-consistent at that one structure and spin, from HSE06's orbitals. The contact term includes VASP's perturbative term for the core's polarisation at O, which VASP finds with a GGA's potential in every method. It leaves out the frozen core's polarisation at Ga, Ge and Si. No zero-field splitting is given, since this method can't give one for spins on heavier atoms or on separate anions. The calculation is scalar-relativistic, with no spin–orbit coupling, and so has no g shift and no orbital term. It has no vibrations either. Nuclear spins, moments and abundances are from EasySpin's table, after Stone (IAEA INDC(NDS)-0658 and 0650).", "lab_check": "For nuclei other than transition-metal guests' own, the method passed its check against 73 measured couplings of 45 centres: HSE06's median error in a coupling's size was 7%, with 65 within 30%. DD-PBE0's was 7%, r²SCAN's 10% and PBEsol's 19%. HSE06's median error in 16 measured quadrupole couplings' sizes was 8%, and 58 of 71 centres had the point group of their source's model. Signs weren't checked, and many of the measured values were read from abstracts or from others' tables. Another 8 measured centres have no finished calculation.", "known_error": "In tests in HSE06 on a few centres, the largest coupling of the atom with the most spin changed by up to 7% in a cell twice as large (5 centres, in SiC, AlN, Si₃N₄ and HfO₂), by up to 3% with a higher cutoff and finer grids (9 centres), and by under 1% when relaxed further (10). In the first two of those tests, weaker couplings changed by up to 11% and 6%. All of those were at the Γ point. For five more centres in smaller cells of InGaZnO₄, In₂O₃ and ZnO, three of them at a mean-value point, the higher cutoff and finer grids changed none by over 4%. In narrower gaps the spin reaches further, and the errors are larger: for Se⁺ in Si, in PBEsol, 512 sites on a mesh changed the nearest Si's coupling by about 20%, and a weaker one by over a factor of two. Each PAW file was tested on a few small radicals or free ions, against all-electron X2C in PySCF in the same functional, with the coupling's operator by our own code. Each isotope below has VASP's error in a for the worst test with s-like spin, and for the worst with pure p or d spin, whose a comes from polarisation alone, where there was such a test. Those errors are percentages of the all-electron HSE06 value, and a positive one lies on the side away from zero. With p or d spin, much of r²SCAN's and PBEsol's difference from HSE06 in a is this error in the core's treatment, so b and the atoms' spins compare the functionals more fairly. The field gradients weren't tested in that way. Quadrupole couplings of B, Zn, Ga, Ge and In may be somewhat off. Searching 61 defects again, with three times the random moves, found a lower state at 7 of their 183 stable charges (4%).", "definitions": "Couplings are for H = S·A·I, with the state's whole spin S, and include the sign of the isotope's magnetic moment. The isotropic part a is the contact term. The axial part b is half of the dipolar principal value of largest size, so an axial tensor has a + 2b along its axis and a − b across it. At g = 2, 28.0 MHz splits a line by 1 mT. Vzz is the electric field gradient's principal value of largest size, and η is |Vxx − Vyy|/|Vzz|. In the methods other than HSE06, b and Vzz are from the principal values whose axes lie nearest to HSE06's. An atom's spin is the net spin, in electrons, of all the space that is nearer to it than to any other atom, so a vacancy's is shared among its neighbours. The parts by angular momentum are those within its PAW sphere, which misses much of a diffuse orbital and can take in some of a neighbour's. Places are in Å from the defect's middle. They and the axes are in the Cartesian frame of the primitive cell below. A small v is a vacancy.", "notes": ["In PBEsol a level is partly filled, or a filled one lies above an empty one, so there the state isn't a gapped ground state at this spin."], "structure_in_HSE06": {"in_words": "One Si lies on a 6-fold site of Ge, with 6 O at 1.73 to 1.85 Å. One Ga lies on a 6-fold site of Ge, with 6 O at 1.87 to 2.10 Å. Those two atoms are 2.91 Å apart.", "atoms_as_element_x_y_z_spin": ["Si 0.04 -0.04 1.46 -0.01", "Ga -0.04 0.04 -1.46 -0.01", "O -0.74 0.74 2.78 0.00", "O -0.76 0.76 0.12 0.01", "O 0.92 -0.92 2.76 0.00", "O -1.17 -1.41 1.36 0.06", "O 1.41 1.17 1.36 0.06", "O 0.94 -0.94 0.11 0.81", "O -0.78 0.78 -3.02 0.00", "O -1.23 -1.48 -1.50 0.03", "O 1.48 1.23 -1.50 0.03", "O 0.98 -0.98 -2.97 0.85"]}, "spin_on_all_atoms_by_element": {"HSE06": {"Ga": -0.01, "Ge": -0.03, "O": 2.05, "Si": -0.01}, "DD-PBE0": {"Ga": -0.01, "Ge": -0.03, "O": 2.05, "Si": -0.01}, "r²SCAN": {"Ga": -0.01, "Ge": -0.05, "O": 2.07, "Si": -0.01}, "PBEsol": {"Ga": -0.01, "Ge": -0.05, "O": 2.06, "Si": -0.01}}, "isotopes": {"⁶⁹Ga": {"I": "3/2", "γ/2π_MHz/T": 10.248, "Q_barn": 0.171, "natural_abundance_percent": 60.108, "tests_on_radicals": {"with s-like spin": {"all_electron_a_in_HSE06_MHz": 1783, "VASP's_error_percent": {"HSE06": -1, "r²SCAN": -3, "PBEsol": 0}}, "with pure p spin": {"all_electron_a_in_HSE06_MHz": -310, "VASP's_error_percent": {"HSE06": 22, "r²SCAN": 31, "PBEsol": 5}}, "VASP's_error_in_b_in_HSE06_percent": -2}}, "²⁹Si": {"I": "1/2", "γ/2π_MHz/T": -8.465, "natural_abundance_percent": 4.6832, "tests_on_radicals": {"with s-like spin": {"all_electron_a_in_HSE06_MHz": -416, "VASP's_error_percent": {"HSE06": 1, "r²SCAN": -5, "PBEsol": 2}}, "with pure p spin": {"all_electron_a_in_HSE06_MHz": -145, "VASP's_error_percent": {"HSE06": 3, "r²SCAN": -15, "PBEsol": 8}}, "VASP's_error_in_b_in_HSE06_percent": -1}}, "¹⁷O": {"I": "5/2", "γ/2π_MHz/T": -5.774, "Q_barn": -0.0256, "natural_abundance_percent": 0.038, "tests_on_radicals": {"with s-like spin": {"all_electron_a_in_HSE06_MHz": -275, "VASP's_error_percent": {"HSE06": 3, "r²SCAN": 15, "PBEsol": 6}}, "with pure p spin": {"all_electron_a_in_HSE06_MHz": -58.8, "VASP's_error_percent": {"HSE06": 5, "r²SCAN": 69, "PBEsol": 19}}, "VASP's_error_in_b_in_HSE06_percent": 2}}, "⁷³Ge": {"I": "9/2", "γ/2π_MHz/T": -1.49, "Q_barn": -0.19, "natural_abundance_percent": 7.73, "tests_on_radicals": {"with s-like spin": {"all_electron_a_in_HSE06_MHz": -209, "VASP's_error_percent": {"HSE06": -3, "r²SCAN": -4, "PBEsol": 0}}, "with pure p spin": {"all_electron_a_in_HSE06_MHz": -60.2, "VASP's_error_percent": {"HSE06": -12, "r²SCAN": -18, "PBEsol": 1}}, "VASP's_error_in_b_in_HSE06_percent": -1}}}, "about_the_shells": "No symmetry was imposed on the runs. The approximate point group has those of the crystal's operations that keep the nearby atoms within 0.07 Å (0.2 Å in a flexible network, if its bonds match), and the main spins and their couplings within 15%, in HSE06 or on a mesh if one was run. Spins and tensors are averaged over it, since the supercell and its k-point often have less symmetry than the defect. Where they split like nuclei by more than that, the group found is too low. A shell is the nuclei of one element that lie about as far from the defect's middle and whose principal values match within about 5% of the largest, by symmetry or by chance. Its values are their mean, and its place, neighbours and axis are those of one of them. Only the defect's own atoms, those with the most spin and the most strongly coupled are given, and none that lies nearly as close to the defect's image in the next cell. The values are for one frozen structure, whose spin can be gathered on fewer atoms than ESR finds. A real centre that hops or tunnels between like distortions shows their average, and one on another of the host's sites may differ.", "approximate_point_group": "Cs", "shells": [{"nucleus": "⁶⁹Ga", "count": 1, "role": "the defect's own", "place_Å": "-0.04 0.04 -1.46", "from_the_nearest_atom_with_the_most_spin_Å": 2.1, "neighbours": "6 O at 1.87 to 2.10 Å", "spin_on_each_atom": {"HSE06": -0.011, "DD-PBE0": -0.011, "r²SCAN": -0.011, "PBEsol": -0.007}, "spin_in_its_sphere_in_HSE06": {"s": -0.004, "p": -0.009, "d": -0.003}, "isotropic_a_MHz": {"HSE06": -29.8, "DD-PBE0": -29.6, "r²SCAN": -29.8, "PBEsol": -27.6}, "axial_b_MHz": {"HSE06": -0.8, "DD-PBE0": -0.8, "r²SCAN": -0.69, "PBEsol": -0.47}, "principal_values_in_HSE06_MHz": [-31.4, -29.6, -28.5], "axis_of_b_in_HSE06": "-0.71 0.71 0.01", "quadrupole_coupling_eQVzz/h_MHz": {"HSE06": 26.5, "DD-PBE0": 26.6, "r²SCAN": 23.0, "PBEsol": 20.6}, "η_in_HSE06": 0.23}, {"nucleus": "²⁹Si", "count": 1, "role": "the defect's own", "place_Å": "0.04 -0.04 1.46", "from_the_nearest_atom_with_the_most_spin_Å": 4.62, "neighbours": "6 O at 1.73 to 1.85 Å", "spin_on_each_atom": {"HSE06": -0.011, "DD-PBE0": -0.011, "r²SCAN": -0.011, "PBEsol": -0.008}, "spin_in_its_sphere_in_HSE06": {"s": -0.002, "p": -0.006, "d": -0.003}, "isotropic_a_MHz": {"HSE06": 9.97, "DD-PBE0": 9.94, "r²SCAN": 10.1, "PBEsol": 8.59}, "axial_b_MHz": {"HSE06": -0.3, "DD-PBE0": -0.3, "r²SCAN": -0.17, "PBEsol": -0.13}, "principal_values_in_HSE06_MHz": [10.4, 10.2, 9.37], "axis_of_b_in_HSE06": "-0.32 0.32 0.89"}, {"nucleus": "¹⁷O", "count": 1, "role": "the one with the most spin in HSE06", "place_Å": "0.98 -0.98 -2.97", "neighbours": "2 Ge at 1.98 to 2.01 Å and 1 Ga at 2.10 Å", "spin_on_each_atom": {"HSE06": 0.846, "DD-PBE0": 0.848, "r²SCAN": 0.622, "PBEsol": 0.447}, "spin_in_its_sphere_in_HSE06": {"s": 0.013, "p": 0.688}, "isotropic_a_MHz": {"HSE06": -27.9, "DD-PBE0": -27.7, "r²SCAN": -38.0, "PBEsol": -9.16}, "core's_part_of_a_in_HSE06_MHz": 55.1, "axial_b_MHz": {"HSE06": -64.1, "DD-PBE0": -64.3, "r²SCAN": -47.6, "PBEsol": -33.1}, "principal_values_in_HSE06_MHz": [-156, 36.6, 35.9], "axis_of_b_in_HSE06": "0.71 0.71 0.00", "quadrupole_coupling_eQVzz/h_MHz": {"HSE06": -12.0, "DD-PBE0": -12.1, "r²SCAN": -6.7, "PBEsol": -2.28}, "η_in_HSE06": 0.36}, {"nucleus": "¹⁷O", "count": 1, "place_Å": "0.94 -0.94 0.11", "from_the_nearest_atom_with_the_most_spin_Å": 3.09, "neighbours": "1 Si at 1.85 Å, 1 Ge at 2.07 Å and 1 Ga at 2.10 Å", "spin_on_each_atom": {"HSE06": 0.808, "DD-PBE0": 0.81, "r²SCAN": 0.62, "PBEsol": 0.459}, "spin_in_its_sphere_in_HSE06": {"s": 0.013, "p": 0.662}, "isotropic_a_MHz": {"HSE06": -28.2, "DD-PBE0": -28.1, "r²SCAN": -39.2, "PBEsol": -10.1}, "core's_part_of_a_in_HSE06_MHz": 53.1, "axial_b_MHz": {"HSE06": -62.2, "DD-PBE0": -62.4, "r²SCAN": -48.1, "PBEsol": -34.5}, "principal_values_in_HSE06_MHz": [-153, 34.0, 33.9], "axis_of_b_in_HSE06": "0.71 0.71 0.00", "quadrupole_coupling_eQVzz/h_MHz": {"HSE06": -11.5, "DD-PBE0": -11.6, "r²SCAN": -7.12, "PBEsol": -3.15}, "η_in_HSE06": 0.42}, {"nucleus": "¹⁷O", "count": 2, "place_Å": "1.41 1.17 1.36", "from_the_nearest_atom_with_the_most_spin_Å": 4.86, "neighbours": "1 Si at 1.83 Å and 2 Ge at 1.92 Å", "spin_on_each_atom": {"HSE06": 0.057, "DD-PBE0": 0.057, "r²SCAN": 0.081, "PBEsol": 0.084}, "spin_in_its_sphere_in_HSE06": {"s": 0.002, "p": 0.051}, "isotropic_a_MHz": {"HSE06": -5.19, "DD-PBE0": -5.16, "r²SCAN": -6.47, "PBEsol": -3.18}, "core's_part_of_a_in_HSE06_MHz": 4.29, "axial_b_MHz": {"HSE06": -5.23, "DD-PBE0": -5.19, "r²SCAN": -6.93, "PBEsol": -6.7}, "principal_values_in_HSE06_MHz": [-15.6, 0.16, -0.09], "axis_of_b_in_HSE06": "-0.24 0.90 0.35", "quadrupole_coupling_eQVzz/h_MHz": {"HSE06": 7.22, "DD-PBE0": 7.22, "r²SCAN": 6.37, "PBEsol": 6.11}, "η_in_HSE06": 0.17}, {"nucleus": "¹⁷O", "count": 2, "place_Å": "1.46 1.22 -4.36", "from_the_nearest_atom_with_the_most_spin_Å": 2.64, "neighbours": "3 Ge at 1.89 to 1.90 Å", "spin_on_each_atom": {"HSE06": 0.028, "DD-PBE0": 0.028, "r²SCAN": 0.044, "PBEsol": 0.046}, "spin_in_its_sphere_in_HSE06": {"s": 0.001, "p": 0.026}, "isotropic_a_MHz": {"HSE06": -2.02, "DD-PBE0": -2.01, "r²SCAN": -2.79, "PBEsol": -1.2}, "core's_part_of_a_in_HSE06_MHz": 2.15, "axial_b_MHz": {"HSE06": -2.77, "DD-PBE0": -2.75, "r²SCAN": -3.92, "PBEsol": -3.77}, "principal_values_in_HSE06_MHz": [-7.56, 0.88, 0.61], "axis_of_b_in_HSE06": "-0.17 0.91 -0.37", "quadrupole_coupling_eQVzz/h_MHz": {"HSE06": 7.75, "DD-PBE0": 7.75, "r²SCAN": 7.11, "PBEsol": 6.95}, "η_in_HSE06": 0.18}, {"nucleus": "¹⁷O", "count": 2, "place_Å": "-1.23 -1.48 -1.50", "from_the_nearest_atom_with_the_most_spin_Å": 2.7, "neighbours": "2 Ge at 1.86 to 1.87 Å and 1 Ga at 1.93 Å", "spin_on_each_atom": {"HSE06": 0.029, "DD-PBE0": 0.028, "r²SCAN": 0.038, "PBEsol": 0.039}, "spin_in_its_sphere_in_HSE06": {"s": 0.001, "p": 0.027}, "isotropic_a_MHz": {"HSE06": -1.44, "DD-PBE0": -1.43, "r²SCAN": -1.43, "PBEsol": -0.13}, "core's_part_of_a_in_HSE06_MHz": 2.22, "axial_b_MHz": {"HSE06": -2.28, "DD-PBE0": -2.26, "r²SCAN": -2.91, "PBEsol": -2.73}, "principal_values_in_HSE06_MHz": [-6.0, 1.69, -0.01], "axis_of_b_in_HSE06": "0.99 -0.13 -0.09", "quadrupole_coupling_eQVzz/h_MHz": {"HSE06": 7.24, "DD-PBE0": 7.23, "r²SCAN": 6.76, "PBEsol": 6.71}, "η_in_HSE06": 0.12}, {"nucleus": "⁷³Ge", "count": 1, "place_Å": "0.04 -0.04 -4.44", "from_the_nearest_atom_with_the_most_spin_Å": 1.98, "neighbours": "6 O at 1.82 to 1.98 Å", "spin_on_each_atom": {"HSE06": -0.008, "DD-PBE0": -0.008, "r²SCAN": -0.009, "PBEsol": -0.006}, "spin_in_its_sphere_in_HSE06": {"s": -0.003, "p": -0.007, "d": -0.002}, "isotropic_a_MHz": {"HSE06": 3.62, "DD-PBE0": 3.56, "r²SCAN": 4.1, "PBEsol": 3.95}, "axial_b_MHz": {"HSE06": 0.13, "DD-PBE0": 0.13, "r²SCAN": 0.13, "PBEsol": 0.08}, "principal_values_in_HSE06_MHz": [3.88, 3.59, 3.39], "axis_of_b_in_HSE06": "0.57 -0.57 0.58", "quadrupole_coupling_eQVzz/h_MHz": {"HSE06": 20.7, "DD-PBE0": 20.8, "r²SCAN": 17.5, "PBEsol": 15.8}, "η_in_HSE06": 0.16}], "agreement_between_methods": {"about": "Each is against HSE06. The overlap is 1 − Σ|s − s′|/Σ(|s| + |s′|) over all atoms, and is 1 where their spins are the same. The counts and the mean are over the shells above that have a principal value of 5 MHz or more in HSE06, and the mean is of the changes' sizes, in the principal value whose axis lies nearest to that of HSE06's largest. DD-PBE0 has nearly HSE06's share of exact exchange in this host, so their agreement is little test.", "DD-PBE0": {"overlap_of_the_atoms'_spins": 1.0, "shells_with_the_same_sign_of_a": "7 of 7", "same_strongest_shell": true, "mean_change_in_the_largest_principal_value_percent": 1}, "r²SCAN": {"overlap_of_the_atoms'_spins": 0.8, "shells_with_the_same_sign_of_a": "7 of 7", "same_strongest_shell": false, "mean_change_in_the_largest_principal_value_percent": 17}, "PBEsol": {"overlap_of_the_atoms'_spins": 0.64, "shells_with_the_same_sign_of_a": "7 of 7", "same_strongest_shell": false, "mean_change_in_the_largest_principal_value_percent": 22}}, "host_crystal": {"space_group": "P4_2/mnm", "primitive_cell_Å": ["0.0000 0.0000 2.8701", "4.4116 0.0000 0.0000", "0.0000 4.4116 0.0000"], "supercell_matrix": [[3, 0, 2], [-3, 2, 0], [-3, 0, 2]], "nearest_image_Å": 12.3}, "run_times": ["a rough start in PBEsol or PBEsol+U, an HSE06 relaxation, and the couplings in HSE06 and then in the three other methods, in VASP (144 atoms): 5,815 s on 16 vCPUs (AMD EPYC)."]}